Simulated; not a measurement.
{"formula": "K3CePm2Se6", "space_group": "C2/m", "property": "electric field gradients and quadrupole couplings", "method": {"name": "r²SCAN+rVV10", "program": "our DFT code", "known_error": "In our tests on 74 crystals, none a known magnet or with a U, 83 quadrupole couplings lay typically 10% from the measured ones, but small ones can be far off, and in four salts with nearly degenerate d orbitals Fe's Mössbauer splittings were mostly 1.6 to 3 times too large."}, "notes": ["The gradients are for atoms at rest. Vzz is the tensor's principal value of largest size. A coupling is the size of eQVzz/h, for the isotope's tabulated quadrupole moment Q (Stone, IAEA, INDC(NDS)-0833, 2021). A site's number counts its element's sites in the structure's order.", "Spin–orbit coupling is left out, which can move the gradients at and beside Ce. In our tests it moved some heavy elements' by next to nothing, and Bi's in Bi₂Se₃ by over half.", "The gradients are those of the magnetic state, whose order, uneven filling of the orbitals or slight distortion can give a site a gradient or an asymmetry that the structure's symmetry forbids. Where it makes a site's atoms differ, the largest is given. An NQR line leaves out the hyperfine field of that order, which would split it.", "Any hyperfine field from the 4f moments of Pm is left out.", "The remaining notes are on the crystal's structure and ground state.", "Pm is calculated as trivalent, with its 4f electrons held in the core, so their moment and levels are left out. Its PAW file is pslibrary's, regenerated with an added f projector that was set by agreement with VASP.", "r²SCAN leaves the 4f electron of trivalent Ce at the Fermi level, which can make an insulator a metal. A partly filled 4f shell has several states in r²SCAN, and a calculation can end in one that is up to 0.1 eV per atom above the lowest.", "r²SCAN+rVV10 can choose the wrong magnetic order, or give one to a crystal that really has none."], "caution": "The crystal's structure or ground state is in some doubt; see the notes after the results.", "values": {"sites": {"K1": {"Vzz_1e21_V_per_m2": -1.11, "asymmetry": 0.08, "Vzz_axis": "at 43° to its shortest bond (to Se)", "isotope": "39K", "quadrupole_coupling_size_MHz": 1.62, "highest_NQR_line_MHz": 0.811}, "K2": {"Vzz_1e21_V_per_m2": -1.1, "asymmetry": 0.05, "Vzz_axis": "at 47° to its shortest bond (to Se)", "isotope": "39K", "quadrupole_coupling_size_MHz": 1.6, "highest_NQR_line_MHz": 0.802}, "Ce": {"Vzz_1e21_V_per_m2": null}, "Pm": {"Vzz_1e21_V_per_m2": null}, "Se1": {"Vzz_1e21_V_per_m2": -1.16, "asymmetry": 0.08}, "Se2": {"Vzz_1e21_V_per_m2": -1.14, "asymmetry": 0.1}}}, "structure": {"cell": {"a": 7.466, "b": 12.931, "c": 7.955, "beta": 108.23}, "sites": [["K", "2a", 0, 0, 0], ["K", "4g", 0, 0.3339, 0], ["Ce", "2d", 0, 0.5, 0.5], ["Pm", "4h", 0, 0.1667, 0.5], ["Se", "4i", 0.2346, 0, 0.7132], ["Se", "8j", 0.2393, 0.3318, 0.7133]], "relaxed_in": "r²SCAN+rVV10", "starting_structure": "a calculated one from the Alexandria database"}, "ground_state": {"method": "r²SCAN+rVV10", "program": "our DFT code", "energy_above_hull_meV_per_atom": 0, "magnetic_order_without_the_4f_moments_of_Pm": "ferromagnetic", "kind_of_order_is_decided_in_this_method": false}, "notes_on_the_results": {"notes": ["In 10²¹ V/m², Vzz comes out as +2.85 (asymmetry 0.00) at Ce. That isn't given as a value, since the f shell may be partly filled, and this calculation can't be relied on for which of its orbitals are filled.", "In 10²¹ V/m², Vzz comes out as +2.67 (asymmetry 0.00) at Pm. That isn't given as a value, since the 4f electrons are frozen as a round shell, which leaves out their own gradient.", "The remaining notes are on the crystal's structure and ground state.", "The magnetic order is undecided, since the lowest states are too close to rank with confidence.", "The magnetic order is in doubt, since the runs that ranked the orders may have filled the orbitals differently.", "Beside the open 4f shell of trivalent Ce, the gap in r²SCAN+rVV10 usually opens at the 4f levels, and one of this size was typically a third of HSE06's in our tests."]}, "run_times": {"this_property": ["Our DFT code, r²SCAN+rVV10 single point with electric field gradients (12 atoms, 108 k-points, spin-polarised): 42 s on 16 vCPUs (Intel Xeon)."]}}